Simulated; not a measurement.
{"title": "SbH₃(g) → SbH₂* + H*, at two neighbouring rebonded atoms at a step's foot (bare Si and bare Si) on Si(001)-2×1 with rebonded SB steps", "sort": "dissociative adsorption", "process": "epitaxy on Si from the vapour, or its doping, pretreatment or contamination", "equation": "SbH₃(g) → SbH₂* + H*", "surface": "Si(001)-2×1 with rebonded SB steps: a strip of the top layer, three dimers long, that repeats every eight surface spacings. The steps cross its dimer rows, and the lower terrace's first atoms are bonded to their edges. It is clean. The site is two neighbouring rebonded atoms at a step's foot (Si and Si), which are bare. In the equation, * marks a group on the surface.", "molecules": ["stibine"], "series": [{"series": "dissociative adsorption, as the face changes (reaction: SbH₃(g) → SbH₂* + H*; crystal: Si; cover of the other sites: none)", "what_changes": "the face", "here": "(001)-2×1 with rebonded SB steps, at two neighbouring rebonded atoms at a step's foot (bare Si and bare Si)"}, {"series": "dissociative adsorption, as the reaction changes (crystal: Si; face: (001)-2×1 with rebonded SB steps; cover of the other sites: none; at two neighbouring rebonded atoms at a step's foot (bare Si and bare Si))", "what_changes": "the reaction", "here": "SbH₃(g) → SbH₂* + H*"}, {"series": "dissociative adsorption, as the cover of the other sites changes (reaction: SbH₃(g) → SbH₂* + H*; crystal: Si; face: (001)-2×1 with rebonded SB steps; at two neighbouring rebonded atoms at a step's foot (bare Si and bare Si))", "what_changes": "the cover of the other sites", "here": "none"}, {"series": "dissociative adsorption, as the site changes (reaction: SbH₃(g) → SbH₂* + H*; crystal: Si; face: (001)-2×1 with rebonded SB steps; cover of the other sites: none)", "what_changes": "the site", "here": "at two neighbouring rebonded atoms at a step's foot (bare Si and bare Si)"}], "method": {"slab": "The slab has 7 atomic layers, and was built at the bulk's r²SCAN+rVV10 lattice constants. Its lowest two layers are held, as is the underside's ending of H. The top's reconstruction and cover were chosen, and weren't tested against others. For this record DFT relaxed all but the 128 held atoms of the slab's 268 (Si₂₀₄H₆₄), in a periodic cell of 15.37 by 30.75 Å at 90° (4.73 nm²) that is 25 Å high.", "dft": "Plane-wave PAW DFT in our DFT code, with a cutoff of 510 eV (around which the plane waves fade out), the single k-point (0.25, 0.25), Gaussian smearing of 0.02 eV and a dipole correction. Each gas is one molecule in a box, at the same cutoff. Structures were converged on r²SCAN+rVV10's own forces, to 0.03 eV/Å unless a doubt says otherwise, by our optimiser, in which a learned potential only chooses the next point. Each energy is then a single point with a search for lower electronic states, magnetic ones included. The values in HSE06-D3(BJ), rev-vdW-DF2 and RPBE are such single points on r²SCAN+rVV10's structures, and not those methods' own minima or saddles. RPBE has no dispersion term, so can put a state that dispersion binds, as it does a large adsorbed molecule, far too high.", "search": "Paths were searched with the potential PET-MAD (PET-MAD-S 1.6, learned from r²SCAN without spin), with D3(BJ) added. From 2 choices of reacting atoms it relaxed 106 poses with the bonds half made, tried to climb from 17 of them to saddles, and drove the bonds from 26 other starts, and found 4 paths, repeats included. 2 of the lowest paths were then tried in DFT. The record gives one that runs downhill from the gas if there is one, and otherwise the lowest, preferring those without side reactions. A lower path, or another reaction altogether, may exist. Any barrier between the gas and the path's start wasn't searched for in DFT.", "zero_point_terms": "They are harmonic, from the vibrations of 11 atoms at and around the reacting bonds, with all the others held. Each is for r²SCAN+rVV10's own states, and needn't suit a method whose value is between others.", "warnings": "The optimiser's points go through the program's interface for dynamics, which can warn of a trajectory's energy whenever the search jumps to an unrelated structure. A real change of electronic state at a given structure shows against its single point, and is then listed as a doubt."}, "known_errors": ["This sort of step missed our check against measurements. Against 3 measured activation energies of hydrides' and HCl's sticking on Si(001) and Ge(001), with zero-point terms added and the lowest of our mechanisms for each, r²SCAN+rVV10 was off by 0.33 eV on average (98% of their mean size), and too low in each. On the same structures the error was 0.26 eV (77%) in HSE06-D3(BJ), 0.21 eV (62%) in rev-vdW-DF2, 0.19 eV (57%) in RPBE. An apparent activation energy of sticking is only a rough measure of the saddle's energy from the gas.", "In 94 random steps of this kind, a second search with two to four times the tries found a path more than 0.1 eV lower, or one with no barrier, in 6, where barriers averaged 1.0 eV. Six slower ones hadn't ended, and neither search can find a mechanism that wasn't among its routes.", "On our structures, mostly of non-metals, VASP's single points repeated 133 of r²SCAN+rVV10's barriers to 0.008 eV on average (1% of their mean size), and 159 reaction energies to 0.012 eV (1%). A finer k-mesh moved such values by under 0.01 eV on average (under 1%), and by 0.17 eV at most.", "Energies are electronic ones, extrapolated to no smearing, with no zero-point, thermal or entropy terms and no spin–orbit coupling. They hold for this slab and coverage, and the slab's size wasn't varied for this case."], "doubts": ["Some of these results are doubtful; see the notes after them."], "reacting_bonds": {"site_and_mechanism": "SbH₂ goes to a surface Si atom and H to the other", "bonds_to_form": ["Sb269–Si24", "H270–Si23"], "bonds_to_break": ["Sb269–H270"]}, "outcome": "No barrier was found along this path. DFT followed it downhill to the reacted state. It starts 0.14 eV below the reactants apart, with the gas's nearest atom 3.4 Å from one of the surface's.", "values": [{"quantity": "barrier from the path's start to its end", "definition": "No saddle was found, in r²SCAN+rVV10. The other methods didn't test that.", "eV": {"r²SCAN+rVV10": 0.0}}, {"quantity": "reaction energy", "definition": "The energy of the path's end less that of the reactants apart. It's negative where the step releases energy. The product is the minimum in which this path ends, and may not be the lowest.", "eV": {"r²SCAN+rVV10": -2.82, "HSE06-D3(BJ)": -2.93, "rev-vdW-DF2": -2.52, "RPBE": -2.09}, "agreement": "The slab's 3 methods with dispersion agree on the sign, and span 0.41 eV, or 15% of r²SCAN+rVV10's value. RPBE, without dispersion, has the same sign as r²SCAN+rVV10.", "zero_point_term_to_add_eV": {"r²SCAN+rVV10": 0.09}}], "notes": ["HSE06-D3(BJ)'s values are less sure, since the program warned of the surface before the step and the path's end (dispersion reference change).", "In rev-vdW-DF2 the atoms' moments differ much from r²SCAN+rVV10's in the path's end.", "In RPBE the atoms' moments differ much from r²SCAN+rVV10's in the path's end."], "states": {"about": "All of these are r²SCAN+rVV10's, unless a key names another method. An atom's number is its place in the cell, and a bonded neighbour is any atom within about 1.3 times the sum of the covalent radii, which at a saddle can be a mere contact. Energies count from the surface before the step, with any arriving gas far away. Stiff vibrations are the harmonic ones above 1300 cm⁻¹, of the atoms around the reacting bonds alone. Bader's charges are left out where their basins were doubtful, and on a slab with covalent bonds between like atoms, where their signs can mislead. Löwdin's are on another scale, and are too positive by the electrons that their orbitals miss, as their mean shows. Atoms' moments are Hirshfeld's. A slab's gap and edges are those of the whole thin slab at its k-points, surface states and underside included, so they aren't the material's own. Those points omit Γ, so they can overstate even the slab's gap, and serve only to compare states. Where a molecule has no bound empty level, its LUMO is a state of its box. The dipole is the whole cell's, and is positive where its positive end is on top.", "in_order": [{"state": "the surface before the step", "is": "a minimum", "bonded_neighbours_Å": {"Si23": "Si54 2.35, Si55 2.35, Si27 2.47", "Si24": "Si55 2.41, Si56 2.42, Si28 2.52"}, "loewdin_charges_e": {"Si23": 0.2, "Si24": -0.1, "mean of all atoms": 0.04}, "gap_eV": {"r²SCAN+rVV10": 0.39, "HSE06-D3(BJ)": 0.65}, "band_edges_from_the_vacuum_eV": {"r²SCAN+rVV10": {"highest_filled": -5.05, "lowest_empty": -4.66}, "HSE06-D3(BJ)": {"highest_filled": -5.15, "lowest_empty": -4.49}}, "dipole_e_Å": -0.39}, {"state": "the arriving gas", "is": "a molecule of SbH₃", "lengths_Å": {"Sb269–H270": 1.71}, "stiff_vibrations_per_cm": [1952, 1958, 1958], "bonded_neighbours_Å": {"Sb269": "H272 1.71, H271 1.71, H270 1.71", "H270": "Sb269 1.71"}, "loewdin_charges_e": {"Sb269": 0.31, "H270": -0.06, "mean of all atoms": 0.04}, "homo_lumo_gap_eV": {"r²SCAN+rVV10": 6.06, "HSE06-D3(BJ)": 6.45}}, {"state": "the path's start", "is": "no minimum, but the point from which DFT's free relaxation began, as the potential's search placed it", "energy_eV": -0.14, "lengths_Å": {"Sb269–Si24": 4.93, "H270–Si23": 3.43, "Sb269–H270": 1.72}}, {"state": "the path's end", "is": "a minimum", "energy_eV": -2.82, "lengths_Å": {"Sb269–Si24": 2.59, "H270–Si23": 1.49, "Sb269–H270": 4.23}, "stiff_vibrations_per_cm": [1883, 1929, 2159], "bonded_neighbours_Å": {"Si23": "H270 1.49, Si55 2.39, Si54 2.40, Si27 2.50", "Si24": "Si55 2.38, Si56 2.39, Si28 2.48, Sb269 2.59", "Sb269": "H271 1.71, H272 1.72, Si24 2.59", "H270": "Si23 1.49"}, "loewdin_charges_e": {"Si23": 0.17, "Si24": 0.05, "Sb269": 0.26, "H270": -0.04, "mean of all atoms": 0.04}, "moments_muB": {"cell": 0.0, "Si21": -0.32, "Si22": 0.26, "Si1": 0.14, "Si7": 0.12}, "gap_eV": {"r²SCAN+rVV10": 0.38, "HSE06-D3(BJ)": 0.63}, "dipole_e_Å": -0.23}]}, "structures": {"about": "Positions in Å of the reacting groups and the atoms that hold them, with the vacuum along +z. The slab is periodic in its plane, so two bonded atoms may be printed a cell apart. The minima and saddles are r²SCAN+rVV10's.", "the path's start": "Si23 7.69 10.68 13.38; Si24 11.50 10.43 14.01; Si27 7.72 13.14 13.58; Si28 11.49 12.92 13.63; Si54 5.66 9.82 12.55; Si55 9.70 9.79 12.55; Si56 13.34 9.81 12.55; Sb269 8.89 9.84 18.15; H270 7.96 9.88 16.70; H271 7.49 9.46 19.06; H272 9.21 8.18 17.93", "the path's end": "Si23 7.68 10.57 13.72; Si24 11.51 10.52 13.72; Si27 7.74 13.06 13.58; Si28 11.48 12.99 13.58; Si54 5.72 9.85 12.54; Si55 9.59 9.80 12.50; Si56 13.43 9.82 12.49; Sb269 11.78 9.56 16.11; H270 7.70 10.07 15.12; H271 10.10 9.59 16.41; H272 11.68 7.97 15.45"}, "notes_on_the_results": {"doubts": ["Each slab's structure was made without spin, and wasn't made again where a single point found a lower state, to keep the steps buckled. ", "The single point of the path's end has a force of 0.23 eV/Å, where the run that made its structure had 0.02. That run had no spin, and the single point has moments."]}, "run_times": ["relaxations with the learned potential PET-MAD and D3(BJ) (268 atoms): 100 s on 8 vCPUs (AMD EPYC).", "r²SCAN+rVV10 relaxation in our DFT code, with the learned potential PET-MAD choosing the steps, 6 runs (268 to 272 atoms): 208 to 866 s each on 16 vCPUs (AMD EPYC).", "a run of our DFT code that needed more memory, 10 runs (268 to 272 atoms): 148 to 501 s each on 16 vCPUs (AMD EPYC).", "r²SCAN+rVV10 single point in our DFT code, with a search for lower electronic states, 8 runs (268 to 272 atoms): 359 to 2,986 s each on 32 vCPUs (AMD EPYC, Intel Xeon).", "search for the step's paths with the learned potential PET-MAD and D3(BJ) (272 atoms): 14,410 s on 16 vCPUs (AMD EPYC).", "r²SCAN+rVV10 relaxation of a molecule in our DFT code, with the learned potential PET-MAD choosing the steps (4 atoms): 17 s on 8 vCPUs (AMD EPYC).", "r²SCAN+rVV10 single point of a molecule in our DFT code, with a search for lower electronic states (4 atoms): 16 s on 8 vCPUs (AMD EPYC).", "r²SCAN+rVV10 search for saddles and their ends in our DFT code, with the learned potential PET-MAD choosing the steps (272 atoms): 7,635 s on 16 vCPUs (AMD EPYC).", "rev-vdW-DF2 single point of a molecule in our DFT code, with a search for lower electronic states (4 atoms): 13 s on 8 vCPUs (AMD EPYC).", "RPBE single point of a molecule in our DFT code, with a search for lower electronic states (4 atoms): 8 s on 8 vCPUs (AMD EPYC).", "HSE06-D3(BJ) single point of a molecule in our DFT code, with a search for lower electronic states (4 atoms): 15 s on 8 vCPUs (AMD EPYC).", "rev-vdW-DF2 single point in our DFT code, with a search for lower electronic states, 2 runs (268 to 272 atoms): 178 to 902 s each on 32 vCPUs (AMD EPYC, Intel Xeon).", "RPBE single point in our DFT code, with a search for lower electronic states, 2 runs (268 to 272 atoms): 358 to 1,507 s each on 16 vCPUs (AMD EPYC, Intel Xeon).", "HSE06-D3(BJ) single point in our DFT code, with a search for lower electronic states (268 atoms): 55 s on one H200.", "HSE06-D3(BJ) single point in our DFT code, with a search for lower electronic states (272 atoms): 9,397 s on 32 vCPUs (Intel Xeon).", "r²SCAN+rVV10 force constants by finite differences in our DFT code, 2 runs (268 to 272 atoms): 1,181 to 2,206 s each on 16 vCPUs (AMD EPYC).", "r²SCAN+rVV10 force constants by finite differences in our DFT code (4 atoms): 52 s on 8 vCPUs (AMD EPYC)."]}